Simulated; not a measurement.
{"formula": "Eu2H2ICl", "space_group": "P4mm", "property": "magnetic ground state among collinear orders", "method": {"name": "r²SCAN", "program": "dft", "known_error": "On compounds whose moments are Eu's in our tests, it told rightly whether a magnet has a net moment or is an antiferromagnet in 40 of 65, gave a net moment to 25 of the 51 antiferromagnets, and gave moments to all 6 that have no magnetic order. Its competing phases and elements may have used any of our builds. Put on one zero, their energies agreed within 0.13 meV per atom in nine of ten, but about one magnetic run in fifty ended in another state."}, "notes": ["The moments are spins alone, and a site's is that within a sphere whose radius is about 0.4 of its atom's shortest bond.", "A label such as Eu1 counts that element's sites, in the structure's order.", "The values with spin–orbit coupling rest on a further run, with no atom moved and the spins started along c. All the others leave it out.", "r²SCAN can make the volume of a compound of divalent Eu 5% too small.", "r²SCAN puts europium's filled 4f states too high, so the real gap may be much wider than r²SCAN's.", "With spin–orbit coupling a gap in r²SCAN is usually too narrow, so it needn't be nearer the real one than the gap without."], "caution": "Some of these results are doubtful; see the notes after them.", "values": {"magnetic_order": "ferromagnetic", "kind_of_order_is_decided_in_this_method": true, "net_moment_μB_per_formula_unit": 14.0, "magnetisation_T": 1.23, "site_moments_μB": {"Eu1": 6.75, "Eu2": 6.67}, "with_spin_orbit": {"sizes_of_spin_moments_μB": {"Eu": 6.68}, "net_spin_moment_μB_per_formula_unit": 13.96}, "without_it_on_the_same_k_points": {"sizes_of_spin_moments_μB": {"Eu": 6.71}, "net_spin_moment_μB_per_formula_unit": 14.0}, "list_of_orders": [{"order": "parallel spins", "energy_meV_per_magnetic_atom": 0}, {"order": "spins opposed in none of the Eu1–Eu2 pairs at 3.93 Å, none of the Eu1–Eu1 pairs at 4.11 Å, none at 5.81 Å and all of the Eu1–Eu2 pairs at 5.98 Å", "energy_meV_per_magnetic_atom": 1.8}, {"order": "spins opposed in 1/4 of the Eu1–Eu2 pairs at 3.93 Å, half of the Eu1–Eu1 pairs at 4.11 Å, half at 5.81 Å and 1/4 of the Eu1–Eu2 pairs at 5.98 Å", "energy_meV_per_magnetic_atom": 3.6}, {"order": "spins opposed in half of the Eu1–Eu2 pairs at 3.93 Å, half of the Eu1–Eu1 pairs at 4.11 Å, all at 5.81 Å and half of the Eu1–Eu2 pairs at 5.98 Å", "energy_meV_per_magnetic_atom": 5.9}]}, "structure": {"cell": {"a": 4.107, "c": 7.869}, "sites": [["Eu", "1a", 0, 0, 0], ["Eu", "1b", 0.5, 0.5, 0.336], ["H", "2c", 0.5, 0, 0.1824], ["I", "1a", 0, 0, 0.5514], ["Cl", "1b", 0.5, 0.5, 0.8933]], "relaxed_in": "r²SCAN", "starting_structure": "a calculated one from the Open Quantum Materials Database"}, "ground_state": {"method": "r²SCAN", "program": "dft", "energy_above_hull_meV_per_atom": 15}, "notes_on_the_results": {"notes": ["By their coarse meshes of k-points, the list's energies can be several meV off.", "The pairs that I or Cl bridges at over 140° are Eu–Cl–Eu at 5.81 Å (148°); and Eu–I–Eu at 7.87 Å (180°).", "This is the lowest state found from nine collinear starts. The list's distances and energies, per Eu, are from rougher runs with fewer k-points, on the structure relaxed from parallel spins. With the full k-points, and relaxed only where that promised a gain, the best other state lies 1.8 meV per Eu higher. The list leaves out further states, from +5.0 up."]}}